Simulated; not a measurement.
{"formula": "Ba2Co2PaO6", "space_group": "R-3m", "property": "altermagnetism and spin splitting", "method": {"name": "r²SCAN+U (U = 2.3 eV on Co)", "program": "dft", "known_error": "Its classing of a given order agreed with a second analysis for all 137 antiferromagnets in our tests, so it is as sure as the calculated order and structure."}, "notes": ["The values leave out spin–orbit coupling.", "The remaining notes are on the crystal's structure and ground state.", "Few compounds of Pa have been made, so a missing competing phase is likelier than usual.", "In our tests on oxides, the gap in r²SCAN with a U missed measured ones by 0.5 eV on average, and was about as often too wide as too narrow.", "r²SCAN+U can choose the wrong magnetic order, or give one to a crystal that really has none."], "caution": "The crystal's structure or ground state is in some doubt; see the notes after the results.", "structure": {"cell": {"a": 6.154, "c": 16.856}, "sites": [["Ba", "6c", 0, 0, 0.2178], ["Co", "6c", 0, 0, 0.4309], ["Pa", "3a", 0, 0, 0], ["O", "18h", 0.1559, 0.8441, 0.0829]], "relaxed_in": "r²SCAN+U (U = 2.3 eV on Co)", "starting_structure": "a calculated one from the Alexandria database"}, "values": {"is_altermagnet": false, "largest_spin_moment_within_a_sphere_μB": 2.15}, "ground_state": {"method": "r²SCAN+U", "program": "dft", "energy_above_hull_meV_per_atom": 159, "magnetic_order": "antiferromagnetic"}, "notes_on_the_results": {"notes": ["In the calculated order, spins are parallel out to 2.33 Å, and opposed in all of the Co–Co pairs at 4.84 Å and in none at 6.15 Å. The real crystal's pattern can be another.", "It isn't an altermagnet, since a translation takes one spin's atoms to the other's, which makes the two spins' bands the same at every k-point. None of the orders that were searched is one.", "The remaining notes are on the crystal's structure and ground state.", "The lowest calculated mixture of competing phases rests on the fitted energy of Co, with which that metal's compounds are usually off by 0.1 eV for each of its atoms, and seldom by over 0.3. Alloys and other metal-rich compounds of Co are left out in r²SCAN+U, and one of them might lower the mixture."]}}